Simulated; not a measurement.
{"formula": "LaNi12B6", "space_group": "Cmc2_1", "property": "relaxed structure and ground state", "method": {"name": "revPBE", "program": "dft", "in_general": "The crystal is relaxed with density functional theory in a plane-wave PAW code, using revPBE, a GGA functional, with spin. DFT starts from a learned potential's guess (PET-MAD or PET-OMat) where that lies near the starting structure, and from the starting structure too where the guess goes far. A few collinear magnetic orders are tried wherever a moment survives, and the relaxation keeps the starting symmetry unless such an order lowers it. All this is at 0 K, for perfectly ordered crystals, without zero-point energy, spin–orbit coupling, a Hubbard U or long-range dispersion forces."}, "values": {"volume_Å3_per_atom": 10.59, "density_g_per_cm3": 7.49, "formation_energy_eV_per_atom": -0.394, "band_gap_eV": 0.0, "magnetic_order": "none"}, "structure": {"cell": {"a": 9.671, "b": 7.461, "c": 11.159}, "sites": [["La", "4a", 0, 0.1672, -0.0004], ["Ni", "4a", 0, 0.2247, 0.399], ["Ni", "4a", 0, 0.4292, 0.5846], ["Ni", "8b", 0.1335, 0.0136, 0.2427], ["Ni", "8b", 0.133, 0.3276, 0.7644], ["Ni", "8b", 0.1328, 0.343, 0.2251], ["Ni", "8b", 0.1818, 0.1881, 0.5621], ["Ni", "8b", 0.1902, 0.466, 0.4325], ["B", "4a", 0, 0.1644, 0.6676], ["B", "4a", 0, 0.4864, 0.337], ["B", "8b", 0.2052, 0.1913, 0.3777], ["B", "8b", 0.2129, 0.4632, 0.6133]], "relaxed_in": "revPBE", "starting_structure": "a measured one from the Crystallography Open Database", "before_relaxation": {"space_group": "Cmc2_1", "cell": {"a": 9.598, "b": 7.414, "c": 11.075}, "sites": [["La", "4a", 0, 0.1672, 0], ["Ni", "4a", 0, 0.2219, 0.3993], ["Ni", "4a", 0, 0.4324, 0.5837], ["Ni", "8b", 0.1322, 0.0126, 0.2455], ["Ni", "8b", 0.1316, 0.3267, 0.7647], ["Ni", "8b", 0.133, 0.3425, 0.225], ["Ni", "8b", 0.182, 0.1872, 0.5621], ["Ni", "8b", 0.1919, 0.4661, 0.4317], ["B", "4a", 0, 0.167, 0.667], ["B", "4a", 0, 0.486, 0.34], ["B", "8b", 0.205, 0.197, 0.376], ["B", "8b", 0.216, 0.457, 0.614]]}}, "measured": ["Measured at an unlisted temperature: a = 9.598 Å, b = 7.414 Å and c = 11.075 Å (Izvestiya Akademii Nauk SSSR, Neorganicheskie Materialy 26, 2220, 1990; COD 1511616). The relaxed volume is 2.2% larger. In the measured cell, the relaxed fractional coordinates put every atom within 0.06 Å of its measured place."], "notes_on_the_results": {"notes": ["Relaxed LaNi₁₂B₆: space group Cmc2_1, 38 atoms in the primitive cell, 10.59 Å³ per atom, 7.49 g/cm³", "Neighbours: La has 6 B at 3.10 to 3.33 Å and 18 Ni at 3.12 to 3.42 Å [5 more B at 3.60 to 3.70 Å]. Ni1 has 3 B (2 at 2.01 and 1 at 2.07 Å), 9 Ni at 2.49 to 2.68 Å and 1 La at 3.13 Å. Ni2 and Ni5 have 3 B at 2.06 to 2.18 Å, 9 Ni at 2.47 to 2.65 Å and 1 La at 3.12 to 3.16 Å [more B from 2.79 Å]. Ni3 has 3 B (1 at 2.03, 1 at 2.08 and 1 at 2.12 Å), 8 Ni at 2.47 to 2.74 Å and 2 La at 3.22 and 3.42 Å. Ni4 has 4 B at 2.02 to 2.11 Å, 8 Ni at 2.49 to 2.63 Å and 1 La at 3.16 Å. Ni6 and Ni7 have 4 B at 2.03 to 2.15 Å, 7 Ni at 2.49 to 2.74 Å and 2 La at 3.24 to 3.38 Å [more Ni from 3.35 Å]. B1, B2, B3 and B4 have 7 Ni at 2.01 to 2.18 Å and 1 La at 3.10 to 3.33 Å.", "Formation energy: −0.394 eV per atom, from double hcp La (space group P6_3/mmc), ferromagnetic fcc Ni (space group Fm-3m) and α-rhombohedral B (space group R-3m).", "Magnetism: no moments. No lower state came from starting with parallel or opposed spins.", "Band gap (revPBE): none, so it is a metal. The density of states at the Fermi level, averaged over about 0.1 eV, is 0.47 per eV per atom."]}, "run_times": {"this_calculation": ["The learned potential PET-OMat, first guess at the structure, which DFT may not use (38 atoms): 15 s on 4 vCPUs (AMD EPYC).", "revPBE single point, 2 runs (38 atoms): 40 s (96 k-points, light settings) and 60 s (32 k-points, spin-polarised) on 4 vCPUs (AMD EPYC).", "revPBE single point, 14 runs: from 29 s (38 atoms, 96 k-points, spin-polarised, light settings) to 2.1 min (76 atoms, 48 k-points, spin-polarised, light settings) on 16 vCPUs, summing to 12 min.", "revPBE relaxation (38 atoms, 108 k-points, 6 steps): 37 s on 16 vCPUs (AMD EPYC).", "revPBE single point with band energies (38 atoms, 144 k-points, bands at 122 k-points): 55 s on 16 vCPUs (AMD EPYC).", "Together these used 3.8 vCPU-hours."]}}